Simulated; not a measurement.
{"material": "amorphous Ti₀.₆Sc₀.₄O₁.₈ on monolayer WS₂", "family": "amorphous insulators on monolayer channels", "design": {"channel": "WS2", "host": "Ti", "guest": "Sc", "share": 0.4, "nitrogen": 0}, "what": "one periodic stack of amorphous Ti₀.₆Sc₀.₄O₁.₈ and monolayer WS₂, with two interfaces", "formula": "Sc16Ti24W12H8O76S24", "method": "A stack is periodic, with one perfect trigonal prismatic sheet of 12 formula units between the two faces of a film of the insulator. The film was melted and quenched alone by the learned potential PET-MAD, with every mass set to 25 u, and four hydrogens on each face, which extra anions balance (two H₂O in an oxide). Restraints kept it within 21 Å, the anions apart, and each hydrogen on an anion near its face. That potential, with D3's dispersion, laid the sheet on the film and set the stack's height. Then r²SCAN+rVV10 relaxed its atoms for up to about eight steps at Γ, and r²SCAN at one other k-point lined up the sheet and the film's middle by the potentials at their atoms. The insulator's edges are medians over 6 cells of the glass alone, which PET-MAD quenched and r²SCAN relaxed. They are from PBE0 with 1/ε∞ of exact exchange, in one snapshot of PET-MAD's zero-point and 300 K vibrations. The sheet is cut from the 2H crystal, as r²SCAN+rVV10 relaxes that. Its edges are the free sheet's in HSE06, each moved as spin–orbit coupling moves r²SCAN's. The code is our DFT code, but for the crystal, the spin–orbit shifts and the glass's ε∞, which are VASP's.", "check_against_measurements": {"summary": "This method failed its check, against 20 barriers for holes by photoemission on MoS₂ and WS₂ of one or more layers. A change of insulator was 1.31 eV off (root mean square), where 0.5 was allowed and predicting no change gives 1.28. The values were 1.0 eV off, and the worst, one each of TiO₂ and ZnO, 2.5 eV. Three changes of channel on silica were 0.95 eV off, against 0.57. Six conduction edges by internal photoemission were from 0.4 eV too low to 1.4 eV too high. These figures are from before hydrogen was tethered to the anions in the melt. The channel's gap, which the barrier for electrons subtracts, is unchecked, as are the density, the permittivity and the bonds.", "properties": {}}, "caveats": ["The barriers rest on the dipoles of the film's faces, which the potential and the assumed amount of hydrogen set, and the standard errors leave that out. The potential feels no long-range field, and nothing keeps a film unpolarised. So a stack's barriers are for the film's middle, between faces whose own can differ by 2 eV. An insulator that is grown on a sheet may meet it quite differently, and its screening of the sheet's gap isn't included.", "A stack has a gap if r²SCAN gives it over 0.3 eV at its one k-point. The others are averaged in, and the mean is unsound if they are the majority.", "By our own rule, a cell is partly crystallised if its cations' strongest Bragg peak is over half a perfect crystal's. Glassy ones have 0.15 to 0.4 of it, and some lie between.", "The hybrid's gaps of these glasses can miss those of real films by about 2 eV either way. Silica's is 9.9 eV against a measured 8.9 (Afanas'ev and Stesmans, 2000).", "The quick quench leaves defects in some films, such as molecules of water, or silicon with under four anions."], "this_stack": {"electron_barrier_ev": 0.625, "hole_barrier_ev": 2.233, "r2scan_gap_at_one_k_point_ev": 2.157}, "mean_of_all_stacks": {"electron_barrier_ev": 0.622, "hole_barrier_ev": 2.236, "percent_with_a_gap": 100.0}, "partly_crystallised": false, "strongest_bragg_peak_of_the_cations": 0.285, "closest_pair_across_without_hydrogen": {"atoms": "S–O", "angstrom": 2.86}, "hydrogens_on_no_anion": 0, "oxygens_with_two_or_more_hydrogens": 2, "quench_ps": 14.1, "structure_from_learned_potential": {"lattice_angstrom": [[10.97, 0.0, 0.0], [-5.485, 9.5, 0.0], [0.0, 0.0, 22.924]], "sites_fractional": [["W", 0.1867, 0.7086, 0.0521], ["S", 0.8521, 0.3744, 0.9838], ["S", 0.8545, 0.3748, 0.1208], ["W", 0.3535, 0.041, 0.0526], ["S", 0.0197, 0.7074, 0.9842], ["S", 0.0208, 0.708, 0.1209], ["W", 0.1857, 0.2081, 0.052], ["S", 0.8539, 0.8742, 0.9833], ["S", 0.8521, 0.8747, 0.1199], ["W", 0.3541, 0.5413, 0.0508], ["S", 0.0199, 0.208, 0.9833], ["S", 0.0185, 0.2071, 0.1196], ["W", 0.5193, 0.8754, 0.051], ["S", 0.1861, 0.5414, 0.9835], ["S", 0.1878, 0.5407, 0.1186], ["W", 0.5196, 0.374, 0.0524], ["S", 0.1857, 0.0407, 0.9854], ["S", 0.186, 0.0417, 0.1203], ["W", 0.6872, 0.7087, 0.0511], ["S", 0.3536, 0.3735, 0.9836], ["S", 0.3523, 0.375, 0.1196], ["W", 0.8532, 0.0408, 0.0514], ["S", 0.5203, 0.7082, 0.9825], ["S", 0.5208, 0.7106, 0.1176], ["W", 0.6864, 0.2085, 0.0526], ["S", 0.352, 0.8748, 0.9837], ["S", 0.3537, 0.8749, 0.1201], ["W", 0.8536, 0.5411, 0.0527], ["S", 0.5188, 0.207, 0.9846], ["S", 0.5194, 0.2083, 0.1209], ["W", 0.0186, 0.8731, 0.0526], ["S", 0.6865, 0.54, 0.9841], ["S", 0.6855, 0.5427, 0.1204], ["W", 0.0188, 0.3734, 0.0517], ["S", 0.6863, 0.0422, 0.9844], ["S", 0.6864, 0.0407, 0.1199], ["O", 0.7817, 0.6746, 0.6945], ["Ti", 0.791, 0.3297, 0.3662], ["O", 0.9976, 0.5352, 0.5029], ["O", 0.0846, 0.7871, 0.6948], ["O", 0.5472, 0.0668, 0.4556], ["Sc", 0.8063, 0.5528, 0.4842], ["Ti", 0.9195, 0.8923, 0.3003], ["Sc", 0.4573, 0.2141, 0.4546], ["O", 0.5968, 0.4223, 0.2595], ["Ti", 0.1171, 0.6296, 0.686], ["O", 0.0997, 0.8893, 0.2763], ["Sc", 0.4598, 0.2669, 0.6894], ["O", 0.5727, 0.954, 0.2628], ["O", 0.245, 0.6942, 0.236], ["O", 0.3116, 0.0866, 0.6466], ["Ti", 0.7968, 0.5353, 0.7353], ["O", 0.2526, 0.7409, 0.4691], ["O", 0.7631, 0.6213, 0.5673], ["Sc", 0.7573, 0.314, 0.8178], ["O", 0.6026, 0.2763, 0.3664], ["O", 0.3683, 0.291, 0.5346], ["O", 0.0628, 0.6384, 0.5969], ["O", 0.1674, 0.7249, 0.3628], ["Ti", 0.13, 0.7444, 0.5259], ["O", 0.5832, 0.0625, 0.6299], ["O", 0.8346, 0.5281, 0.8082], ["O", 0.1824, 0.6306, 0.7583], ["O", 0.1793, 0.2774, 0.4516], ["O", 0.0943, 0.4492, 0.4136], ["O", 0.0707, 0.253, 0.3536], ["O", 0.637, 0.357, 0.5022], ["O", 0.9999, 0.2693, 0.5217], ["Ti", 0.9237, 0.159, 0.7245], ["Sc", 0.2818, 0.9455, 0.7081], ["O", 0.6625, 0.8368, 0.6054], ["O", 0.1166, 0.2779, 0.731], ["O", 0.3461, 0.9371, 0.311], ["Ti", 0.6977, 0.7499, 0.537], ["Ti", 0.9958, 0.2349, 0.4367], ["Sc", 0.5504, 0.4345, 0.5764], ["O", 0.401, 0.0826, 0.5309], ["Ti", 0.2379, 0.395, 0.6751], ["O", 0.7315, 0.0727, 0.5302], ["O", 0.135, 0.4843, 0.6464], ["O", 0.8702, 0.8953, 0.5244], ["O", 0.3671, 0.554, 0.7202], ["O", 0.1131, 0.1011, 0.537], ["Ti", 0.5008, 0.3502, 0.332], ["O", 0.3293, 0.2061, 0.3054], ["O", 0.2755, 0.977, 0.8656], ["O", 0.9275, 0.0458, 0.2681], ["O", 0.5985, 0.3033, 0.6213], ["O", 0.4146, 0.396, 0.6518], ["O", 0.566, 0.2456, 0.8478], ["O", 0.9913, 0.4116, 0.8367], ["Ti", 0.2325, 0.0306, 0.3357], ["O", 0.811, 0.2271, 0.4217], ["Sc", 0.6342, 0.9652, 0.7873], ["Sc", 0.7532, 0.2735, 0.6661], ["O", 0.3282, 0.7944, 0.6761], ["O", 0.8555, 0.2852, 0.302], ["O", 0.7959, 0.737, 0.2539], ["O", 0.4232, 0.3489, 0.4042], ["Ti", 0.6819, 0.0152, 0.4557], ["Ti", 0.5123, 0.8753, 0.6292], ["O", 0.8688, 0.1493, 0.6516], ["O", 0.7278, 0.6758, 0.4572], ["Sc", 0.9237, 0.0707, 0.5758], ["O", 0.5611, 0.8871, 0.3843], ["Ti", 0.6123, 0.592, 0.2598], ["Ti", 0.2769, 0.5446, 0.2468], ["Ti", 0.1439, 0.7434, 0.2833], ["O", 0.569, 0.8451, 0.7067], ["Ti", 0.9904, 0.2346, 0.2848], ["Sc", 0.9221, 0.8782, 0.4374], ["O", 0.9668, 0.6021, 0.27], ["O", 0.9139, 0.4942, 0.6932], ["O", 0.8436, 0.3381, 0.5861], ["O", 0.8267, 0.9811, 0.7552], ["Ti", 0.026, 0.4418, 0.5689], ["Ti", 0.3858, 0.7125, 0.748], ["O", 0.8763, 0.51, 0.3999], ["O", 0.1341, 0.8853, 0.5706], ["O", 0.4922, 0.775, 0.8127], ["O", 0.3133, 0.0379, 0.4069], ["Ti", 0.3932, 0.6532, 0.5134], ["O", 0.152, 0.2737, 0.6122], ["Ti", 0.2054, 0.3073, 0.5332], ["O", 0.0593, 0.98, 0.3679], ["O", 0.6036, 0.8166, 0.4837], ["Sc", 0.7535, 0.8408, 0.6861], ["O", 0.0087, 0.7515, 0.4702], ["Ti", 0.4165, 0.0969, 0.8181], ["O", 0.1235, 0.363, 0.2361], ["Ti", 0.0722, 0.5934, 0.4214], ["O", 0.7274, 0.1156, 0.8523], ["O", 0.5013, 0.5867, 0.5476], ["O", 0.9327, 0.932, 0.6398], ["O", 0.4596, 0.5898, 0.2263], ["O", 0.6533, 0.3476, 0.7327], ["O", 0.3362, 0.1358, 0.7566], ["O", 0.4548, 0.9849, 0.7692], ["Sc", 0.3812, 0.8924, 0.4014], ["Ti", 0.2601, 0.0823, 0.5697], ["Sc", 0.9528, 0.7651, 0.6271], ["O", 0.2257, 0.4976, 0.5363], ["O", 0.2905, 0.5454, 0.3212], ["O", 0.4033, 0.7908, 0.5651], ["Sc", 0.5954, 0.7183, 0.4006], ["O", 0.3971, 0.5976, 0.4358], ["Sc", 0.282, 0.4257, 0.3884], ["O", 0.5492, 0.5567, 0.3361], ["O", 0.8785, 0.0457, 0.4369], ["O", 0.794, 0.2109, 0.7485], ["Sc", 0.6211, 0.1737, 0.5491], ["O", 0.7968, 0.826, 0.3622], ["H", 0.8884, 0.6164, 0.2608], ["H", 0.5325, 0.8664, 0.2416], ["H", 0.4275, 0.9644, 0.2848], ["H", 0.5889, 0.9316, 0.3024], ["H", 0.0546, 0.496, 0.8138], ["H", 0.7036, 0.0916, 0.893], ["H", 0.0415, 0.3622, 0.8435], ["H", 0.2292, 0.993, 0.8979]]}, "structure_after_r2scan": {"lattice_angstrom": [[10.97, 0.0, 0.0], [-5.485, 9.5, 0.0], [0.0, 0.0, 22.924]], "sites_fractional": [["W", 0.1369, 0.7264, 0.0543], ["S", 0.8028, 0.3928, 0.9849], ["S", 0.804, 0.3933, 0.1225], ["W", 0.3037, 0.06, 0.0547], ["S", 0.9711, 0.7271, 0.9855], ["S", 0.9705, 0.7265, 0.1228], ["W", 0.1367, 0.2267, 0.0541], ["S", 0.8038, 0.893, 0.9853], ["S", 0.803, 0.8934, 0.1227], ["W", 0.3037, 0.5601, 0.0537], ["S", 0.9704, 0.2261, 0.9851], ["S", 0.969, 0.2257, 0.1222], ["W", 0.4694, 0.8934, 0.054], ["S", 0.1369, 0.5603, 0.9853], ["S", 0.1351, 0.5578, 0.1219], ["W", 0.4706, 0.3932, 0.0542], ["S", 0.1369, 0.0595, 0.9862], ["S", 0.1363, 0.06, 0.123], ["W", 0.6372, 0.7272, 0.0538], ["S", 0.304, 0.3932, 0.9855], ["S", 0.3041, 0.3933, 0.1219], ["W", 0.8036, 0.0595, 0.0538], ["S", 0.4702, 0.7272, 0.9852], ["S", 0.4705, 0.7286, 0.1214], ["W", 0.6365, 0.2275, 0.0541], ["S", 0.3031, 0.8929, 0.9863], ["S", 0.3035, 0.8933, 0.1232], ["W", 0.8047, 0.5601, 0.0537], ["S", 0.4692, 0.2262, 0.9858], ["S", 0.4705, 0.2269, 0.1232], ["W", 0.9697, 0.8927, 0.0543], ["S", 0.6372, 0.5599, 0.9855], ["S", 0.639, 0.561, 0.122], ["W", 0.9694, 0.3924, 0.0534], ["S", 0.636, 0.0601, 0.9862], ["S", 0.6371, 0.0606, 0.1223], ["O", 0.7938, 0.6753, 0.6931], ["Ti", 0.8085, 0.3241, 0.3638], ["O", 0.0162, 0.5274, 0.5031], ["O", 0.0987, 0.7856, 0.6922], ["O", 0.564, 0.0616, 0.4532], ["Sc", 0.827, 0.547, 0.4839], ["Ti", 0.9408, 0.8898, 0.2997], ["Sc", 0.476, 0.2101, 0.4516], ["O", 0.6136, 0.4142, 0.2559], ["Ti", 0.1237, 0.6246, 0.6863], ["O", 0.1206, 0.8886, 0.2766], ["Sc", 0.4696, 0.2599, 0.6869], ["O", 0.5961, 0.9564, 0.2656], ["O", 0.2723, 0.6939, 0.2373], ["O", 0.3307, 0.077, 0.6442], ["Ti", 0.8022, 0.5312, 0.7337], ["O", 0.2711, 0.732, 0.4678], ["O", 0.7815, 0.6155, 0.5661], ["Sc", 0.7587, 0.3095, 0.8169], ["O", 0.6198, 0.2702, 0.364], ["O", 0.3841, 0.2841, 0.531], ["O", 0.0821, 0.6286, 0.5965], ["O", 0.1863, 0.7178, 0.362], ["Ti", 0.1468, 0.731, 0.5257], ["O", 0.5969, 0.0572, 0.629], ["O", 0.8424, 0.5247, 0.8063], ["O", 0.1944, 0.6295, 0.758], ["O", 0.1932, 0.2625, 0.4499], ["O", 0.1115, 0.4413, 0.4128], ["O", 0.0901, 0.2481, 0.3518], ["O", 0.6546, 0.3512, 0.5019], ["O", 0.012, 0.2619, 0.515], ["Ti", 0.933, 0.1523, 0.7277], ["Sc", 0.2967, 0.9388, 0.7079], ["O", 0.6774, 0.8324, 0.6049], ["O", 0.1289, 0.2619, 0.7275], ["O", 0.3649, 0.9346, 0.3109], ["Ti", 0.7155, 0.7456, 0.5357], ["Ti", 0.0082, 0.2261, 0.4339], ["Sc", 0.5665, 0.4268, 0.5724], ["O", 0.4205, 0.0775, 0.529], ["Ti", 0.2443, 0.3829, 0.6725], ["O", 0.7462, 0.0656, 0.5287], ["O", 0.1492, 0.483, 0.6494], ["O", 0.8886, 0.8917, 0.5245], ["O", 0.3742, 0.5396, 0.7184], ["O", 0.13, 0.0976, 0.5418], ["Ti", 0.5214, 0.3471, 0.3287], ["O", 0.3469, 0.204, 0.3034], ["O", 0.2663, 0.9876, 0.8652], ["O", 0.9471, 0.0426, 0.2675], ["O", 0.6142, 0.3, 0.6202], ["O", 0.411, 0.3767, 0.6461], ["O", 0.5673, 0.2397, 0.8476], ["O", 0.9829, 0.405, 0.8477], ["Ti", 0.251, 0.0292, 0.3347], ["O", 0.8239, 0.2165, 0.4184], ["Sc", 0.636, 0.9496, 0.7894], ["Sc", 0.765, 0.2677, 0.666], ["O", 0.3425, 0.7887, 0.6758], ["O", 0.8787, 0.2864, 0.2996], ["O", 0.8207, 0.7325, 0.2529], ["O", 0.4429, 0.3454, 0.4021], ["Ti", 0.6973, 0.0073, 0.453], ["Ti", 0.5263, 0.8691, 0.6287], ["O", 0.868, 0.1216, 0.6556], ["O", 0.7459, 0.6705, 0.4572], ["Sc", 0.9353, 0.069, 0.5763], ["O", 0.5765, 0.8775, 0.3845], ["Ti", 0.637, 0.5879, 0.2564], ["Ti", 0.3041, 0.5447, 0.248], ["Ti", 0.1685, 0.7431, 0.2829], ["O", 0.5808, 0.8404, 0.7069], ["Ti", 0.0108, 0.2326, 0.2828], ["Sc", 0.9396, 0.8711, 0.4366], ["O", 0.9913, 0.6057, 0.2664], ["O", 0.9216, 0.4944, 0.6909], ["O", 0.8659, 0.3253, 0.5887], ["O", 0.8347, 0.9761, 0.759], ["Ti", 0.0505, 0.4283, 0.5715], ["Ti", 0.3928, 0.6987, 0.7454], ["O", 0.8937, 0.5018, 0.3992], ["O", 0.1482, 0.8746, 0.5684], ["O", 0.4966, 0.7581, 0.8111], ["O", 0.3298, 0.0322, 0.4065], ["Ti", 0.4116, 0.6465, 0.512], ["O", 0.135, 0.2755, 0.6067], ["Ti", 0.2195, 0.2955, 0.5295], ["O", 0.0775, 0.9762, 0.3678], ["O", 0.6197, 0.809, 0.4829], ["Sc", 0.7719, 0.8464, 0.6857], ["O", 0.0267, 0.7419, 0.4684], ["Ti", 0.4172, 0.0914, 0.8189], ["O", 0.1484, 0.3643, 0.2369], ["Ti", 0.0893, 0.586, 0.421], ["O", 0.7272, 0.1087, 0.851], ["O", 0.5207, 0.5822, 0.5473], ["O", 0.9494, 0.9282, 0.6386], ["O", 0.4871, 0.5963, 0.2261], ["O", 0.6618, 0.3417, 0.7319], ["O", 0.3482, 0.1305, 0.7535], ["O", 0.4587, 0.975, 0.7736], ["Sc", 0.3975, 0.8865, 0.4008], ["Ti", 0.2763, 0.0688, 0.5681], ["Sc", 0.9633, 0.7597, 0.6248], ["O", 0.245, 0.489, 0.5351], ["O", 0.3216, 0.5448, 0.3222], ["O", 0.4174, 0.7825, 0.5646], ["Sc", 0.6136, 0.7092, 0.399], ["O", 0.4164, 0.586, 0.4357], ["Sc", 0.2971, 0.4142, 0.3876], ["O", 0.5787, 0.5534, 0.3336], ["O", 0.8909, 0.0359, 0.4351], ["O", 0.8175, 0.2222, 0.7486], ["Sc", 0.6386, 0.1672, 0.5478], ["O", 0.8159, 0.8196, 0.3615], ["H", 0.9175, 0.628, 0.2577], ["H", 0.5637, 0.8737, 0.2413], ["H", 0.4479, 0.9614, 0.2854], ["H", 0.607, 0.9264, 0.3047], ["H", 0.0498, 0.4916, 0.8278], ["H", 0.6922, 0.0886, 0.8906], ["H", 0.0328, 0.3583, 0.8605], ["H", 0.2102, 0.0036, 0.8931]]}, "definitions": "The barrier for holes is the channel's valence edge less the insulator's, and that for electrons is the insulator's conduction edge less the channel's. By our own rule, the glass's valence edge passes over one filled level for every 20 anions, which in oxides usually puts it 0.2 to 0.7 eV under the highest, and with nitrogen can put it further. Its conduction edge passes over up to as many empty levels that are spread over fewer than ten atoms.", "run_times": ["r²SCAN and HSE06 on the channel in our DFT code, 2 runs (3 to 12 atoms): 22 to 28 s each on 16 vCPUs (AMD EPYC, Intel Xeon).", "melt, quench and vibrations of the glass with PET-MAD, 6 runs (112 atoms): 1,436 to 2,249 s each on 4 vCPUs (AMD EPYC, Intel Xeon).", "r²SCAN relaxation of the glass in our DFT code, 6 runs (112 atoms): 162 to 376 s each on 16 vCPUs (AMD EPYC, Intel Xeon).", "levels of the glass in our DFT code, once with HSE06 and twice with dielectric-dependent PBE0, 6 runs (112 atoms): 349 to 673 s each on 16 vCPUs (AMD EPYC, Intel Xeon).", "melt and quench of the film with PET-MAD, 16 runs (124 atoms): 1,989 to 2,573 s each on 4 vCPUs (AMD EPYC).", "relaxation of the sheet on the film with PET-MAD and D3, 16 runs (160 atoms): 402 to 742 s each on 4 vCPUs (AMD EPYC).", "r²SCAN+rVV10 relaxation of the stack in our DFT code, 16 runs (160 atoms): 51 to 169 s each on 16 vCPUs (AMD EPYC, Intel Xeon)."]}